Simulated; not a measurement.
{"formula": "Sr3WN4", "space_group": "Pmn2_1", "property": "point defect", "of": {"defect": "Sr on W's site"}, "method": {"name": "r²SCAN supercell at one k-point, searched from several starting structures in PBEsol, corrected for its size, and set against HSE06's band edges", "program": "VASP 6.6.1, with our DFT code for the band edges and the permittivity, and pydefect 0.10.1 for the correction"}, "notes": ["Charges from +2 to −4 were calculated, in a supercell of 64 atoms whose images lie 11.4 Å apart. There, at one mean-value k-point, away from Γ, VASP relaxed 28 defect structures with PBEsol, and then, with r²SCAN, the best at each charge that the defect held. A relaxation stops, often at its first step in the second functional, once it is predicted to gain under 4 meV more in the first or 8 meV in the second, and that gain is counted. One that runs out of steps may have up to 50 meV left. The size correction (after Kumagai and Oba) uses a static permittivity of 8.9 to 11.7 by axis.", "Each charge's spin was chosen at a k-point that splits degenerate levels, and in PBEsol unless another came close there, so a higher one may be the true one. This Sr has no valence electron left to give once the defect's charge is −4, so at 0 the further holes are on the host's atoms. Only the nearest neighbours are listed, so longer bonds may be left out.", "The remaining notes are on the crystal's structure and ground state.", "The gap in r²SCAN is typically 20 to 30% too narrow, by our tests."], "caution": "Some of these results are doubtful; see the notes after them.", "values": {"stable_charges": null, "transition_levels": null, "formation_energy_with_fermi_level_at_valence_band_top_eV": null, "formation_energy_with_fermi_level_in_mid_gap_eV": null}, "structure": {"cell": {"a": 7.922, "b": 6.885, "c": 5.69}, "sites": [["Sr", "2a", 0, 0.1437, 0], ["Sr", "4b", 0.2433, 0.3255, 0.4989], ["W", "2a", 0, 0.821, 0.4662], ["N", "2a", 0, 0.0878, 0.5459], ["N", "2a", 0, 0.8161, 0.142], ["N", "4b", 0.2023, 0.692, 0.5525]], "relaxed_in": "r²SCAN", "starting_structure": "a calculated one from the Open Quantum Materials Database"}, "ground_state": {"method": "r²SCAN", "program": "our DFT code", "energy_above_hull_meV_per_atom": 49, "magnetic_order": "none"}, "notes_on_the_results": {"notes": ["The band edges are HSE06's, by our DFT code, 3.1 eV apart. Aligned by the mean electrostatic potential, HSE06's valence-band top lies 0.49 eV below r²SCAN's, and its conduction-band bottom 0.16 eV above r²SCAN's, whose gap is 2.48 eV with the supercell's settings. These values leave out spin–orbit coupling, which hardly changes the ground state's gap. Unless it is said below, a deep level stays put while those edges move, so its depth changes by that edge's shift.", "The defect's levels aren't settled, since at a charge of +2 and −2 a run didn't finish or didn't settle.", "The study goes on without counting those runs of the defect, so none of the numbers below is settled. As the Fermi level rises through the gap, the defect's charge goes from +1 to 0, then −1, then −4. (+1/0) lies 1.15 eV above the valence-band top and 1.98 eV below the conduction-band bottom. (0/−1) lies 1.56 eV above the valence-band top and 1.57 eV below the conduction-band bottom. (−1/−4) lies 2.67 eV above the valence-band top and 0.46 eV below the conduction-band bottom. It takes more than one electron at once (negative U), and there the charge −2 lies 0.06 eV higher and −3 lies 0.12 eV higher.", "At a charge of −4, it has 4 N at 2.43 to 2.49 Å, where W had 4 N at 1.85 to 1.90 Å, and lies 0.3 Å off the site. At a charge of −1, with one unpaired electron and 87% of the atoms' spin on two N, it has 5 N at 2.39 to 2.77 Å, where W had 4 N at 1.85 to 1.90 Å, and lies 0.9 Å off the site, and 2 N atoms have moved 0.9 to 1.1 Å off their sites, and two N have formed a bond of 1.35 Å. At a charge of 0, it has 5 N at 2.36 to 2.73 Å, where W had 4 N at 1.85 to 1.90 Å, and lies 0.9 Å off the site, and 2 N atoms have moved 0.9 to 1.1 Å off their sites, and two N have formed a bond of 1.28 Å. At a charge of +1, with three unpaired electrons and 88% of the atoms' spin on four N, it has 5 N at 2.29 to 2.76 Å, where W had 4 N at 1.85 to 1.90 Å, and lies 1.0 Å off the site, and 2 N atoms have moved 0.8 to 1.1 Å off their sites, and two N have formed a bond of 1.30 Å.", "Formation energy, not settled: 3.84 eV with the Fermi level in mid-gap (2.69 eV at the valence-band top and 0.89 eV at the conduction-band bottom), under the conditions of growth that favour the defect most, with chemical potentials, counted from the elements at 0 K, of −0.51 eV for Sr and −3.43 eV for W, in equilibrium with N₂ gas at 1000 K and 1 bar and solid Sr₂N from the Materials Project. Under the conditions that favour it least, it costs 1.52 eV more.", "At a charge of 0 the defect can capture an electron from the conduction-band bottom, which frees 1.57 eV. Its luminescence isn't settled, since its levels aren't, so these numbers are only for information. The atoms then move, by 2.6 amu^½ Å in mass-weighted distance, and give 0.48 eV to phonons, so the emission peaks at 1.09 eV. Of that relaxation, 0.19 eV is the correction for the cell's size, mostly for the ions' polarisation beyond it. The motion and its forces are only those within the cell. By the forces that set off that motion, the phonons' mean energy is 70 meV, and so the Huang–Rhys factor is 6.8. That makes the band 0.43 eV wide at half its height in the cold, and 0.46 eV at 300 K. The two states' parabolas cross 0.62 eV up, which is the classical barrier to capture without light. Any error in HSE06's gap passes into these energies.", "At a charge of +2 and −2 at least one starting structure didn't settle, or rearranged the whole cell, and is left out.", "The remaining notes are on the crystal's structure and ground state.", "The crystal lies 49 meV per atom above another structure of this formula, one built by analogy with a form of Sr₃MoN₄, in space group C2/c."], "on_the_method": {"known_error": "This sort of defect wasn't checked systematically, but donors' levels deeper than 0.1 eV were 0.4 eV from measured ones on average, and anion vacancies' 0.6 eV; formation energies were 0.5 eV off for Schottky and Frenkel pairs, nearly all in halides, and a like calculation of neutral oxygen vacancies was 0.8 eV off."}}, "run_times": {"this_property": ["Our DFT code, r²SCAN single point (16 atoms, 36 k-points): 10 s on 4 vCPUs (AMD EPYC).", "Our DFT code, HSE06 single point with band energies (16 atoms, 36 k-points, bands at 1 k-point): 65 s on 16 vCPUs (AMD EPYC).", "Our DFT code, r²SCAN single point with band energies (16 atoms, 90 k-points, bands at 4 k-points): 20 s on 4 vCPUs (AMD EPYC).", "Our DFT code, r²SCAN DFPT Γ-point phonons, permittivity and Born charges with their ground state (16 atoms, 48 k-points, further k-points of its own for the field's response): 57 s on 16 vCPUs (AMD EPYC).", "pydefect, finite-size charge corrections, 36 runs: 2 to 4 s each on 4 vCPUs (AMD EPYC), summing to 1.7 min.", "Its runs, timed or not, include those on the perfect crystal, and any on an element, but not those behind its hull of competing phases."]}}